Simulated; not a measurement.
{"formula": "Sc4MgAg", "space_group": "P4/mmm", "property": "optical response and colour of a metal", "method": {"name": "r²SCAN", "program": "dft", "known_error": "In our tests on 21 metals, its reflectance near 633 nm missed the measured one by 4 percentage points in the median, but by 19 to 28 in copper, TiN and AuAl₂, and in an earlier test by 38 in VN."}, "notes": ["The spectrum is that of independent particles, without local fields or spin–orbit coupling. The free electrons' damping isn't calculated, but taken as 0.1 eV. The transitions between bands are smeared by 0.1 eV, and their lifetimes, which would smooth peaks and dips, are left out.", "A reflectance is a flat surface's at normal incidence, and the colour is that of its mirror reflection in daylight. They and ε are means over polarisations. The film is free-standing and has that mean ε, and the sunlight is AM1.5G. The sphere is far smaller than the wavelength, and a value for a range is a mean over photon energy.", "These are the figures of the magnetic order that is given, and can change much with that order. The plasma energy and colour can be far off if the moments are false.", "The lowest plasmon is taken as the first energy at which ε₁ rises through zero with an ε₂ under 2, or under 5 if that zero is sharp. The strongest peak of energy loss can lie far higher. Over 8 eV ε₁ often grazes zero, so the plasmon can be many eV wide, and another zero could have counted. Its energy hasn't been tested against measurement.", "The remaining notes are on the crystal's structure and ground state.", "r²SCAN can give a metal moments that are too large, or that the real one lacks, and can choose the wrong order."], "caution": "The crystal's structure or ground state is in some doubt; see the notes after the results.", "values": {"unscreened_plasma_energy_of_free_electrons_eV": 3.17, "least_unscreened_plasma_energy_over_polarisations_eV": 2.57, "polarisation_of_plasmon_and_onset": "across c", "lowest_plasmon_eV": 12.04, "interband_onset_eV": null, "reflectance_percent": {"450 nm": 49, "550 nm": 57, "633 nm": 57, "650 nm": 56}, "permittivity_at_633_nm": {"ε1": -3.6, "ε2": 19}, "interband_ε2": {"0.5 eV": 64, "0.75 eV": 37, "1 eV": 29, "1.25 eV": 21, "1.5 eV": 17, "2 eV": 18, "3 eV": 7.6, "5 eV": 4.3}, "plasmonic_quality_−ε1/ε2_at_633_nm": 0.19, "colour_CIELAB": {"L*": 80, "a*": -4, "b*": 6, "C*": 7}, "sunlight_absorbed_by_an_opaque_piece_percent": 42, "daylight_through_a_10_nm_film_percent": 29, "width_of_hyperbolic_range_eV": 0.0, "absorption_of_a_small_sphere_in_water_um2_per_um3": {"400 to 700 nm": 24, "700 to 1350 nm": 7.0}, "mean_interband_ε2_from_800_to_2500_nm": 30}, "structure": {"cell": {"a": 3.367, "c": 12.098}, "sites": [["Sc", "2g", 0, 0, 0.3552], ["Sc", "2h", 0.5, 0.5, 0.1745], ["Mg", "1a", 0, 0, 0], ["Ag", "1d", 0.5, 0.5, 0.5]], "relaxed_in": "r²SCAN", "starting_structure": "a calculated one from the Alexandria database"}, "ground_state": {"method": "r²SCAN", "program": "dft", "energy_above_hull_meV_per_atom": 20, "magnetic_order": "ferromagnetic", "kind_of_order_is_decided_in_this_method": false}, "notes_on_the_results": {"notes": ["The free electrons' plasma energy is 3.17 eV (3.4 across c and 2.6 along c). The plasmon is given for light polarised across c, where the crystal conducts best. That polarisation's ε₁ first rises through zero at 1.53 eV, but with an ε₂ of 16 that is too damped to count as a plasmon. The lowest zero that is sharp, or has little loss, is the plasmon at 12.04 eV.", "Up to 8 eV, the mean ε₂ of the transitions between bands has a local peak of 7.5 at 5.4 eV. For light polarised across c, the ε₂ of the transitions between bands is already over 1 at 0.3 eV, the lowest energy that is looked at, so no onset is given. A clear window, in which it stays under 1 just above the plasmon, is looked for only where the plasmon lies under 5 eV.", "At 633 nm, depending on the polarisation, it reflects 59% across c and 53% along c, a contrast of 5 points by the unrounded values.", "Between 0.5 and 5 eV, a small sphere of it in water absorbs with its most prominent peak at 4.20 eV, where its cross-section for each volume is 81 μm² per μm³ and ε is −2.3 + 5.1i for the polarisation that absorbs most. The sphere's plasmon needs ε₁ near −3.5 and a small ε₂.", "From 5.45 eV to 5.98 eV, ε₁ is negative for one polarisation and positive for another, and that is the widest of several such stretches. But to count as hyperbolic it has to be larger in size than ε₂ in both, and no such range is 0.05 eV wide. Within that stretch it comes nearest at 5.52 eV, where ε is −1.0 + 8.2i across c and 0.69 + 5.8i along c.", "The remaining notes are on the crystal's structure and ground state.", "The magnetic order is undecided, since the lowest states are too close to rank with confidence."]}, "run_times": {"this_property": ["r²SCAN single point with independent-particle optics (6 atoms, 676 k-points, 338-point k-mesh for the optics, 99 bands, k·p interpolation between the k-points, spin-polarised): 93 s on 4 vCPUs (AMD EPYC)."]}}